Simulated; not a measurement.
{"step": "Ni(tmeda)Cl2* → Ni(CH3N(CH3)CH2CHN(CH3)CH3)Cl2* + H*", "covered_by": "Al*, 20 in the cell, or 12.2 a nm²", "abbreviations": {"tmeda": "tetramethylethylenediamine, C6H16N2"}, "face": "NiAl(110)", "about": "Part of a network of reactions for the thermal atomic layer deposition of NiAl on itself. The slab was cut from the crystal at rev-vdW-DF2's lattice (a = 2.881 Å), and is 6.2 Å thick, with its lowest 50% of atoms held and Al and Ni outermost. In rev-vdW-DF2 it had the lowest surface energy of 8 endings of 5 low-index faces that aren't polar, each in its smallest cell, at chemical potentials midway between those of the film's equilibria with its two neighbouring solids. In rev-vdW-DF2's tests of this slab with Cl, CO and an adatom, a finer k-mesh than the energies' moved an energy of adsorption by up to 0.02 eV (1.2%), a wider cell (where the site was the same) by 0.01 eV (1.1%), and more held layers by 0.04 eV (2.9%), where the percentages are of those energies' mean size.", "method": "Plane-wave PAW DFT in our DFT code. rev-vdW-DF2 made the structures and vibrations, from starts that learned potentials proposed, and r²SCAN+rVV10, optB88-vdW and RPBE are single points on those structures. optB88-vdW is close kin to rev-vdW-DF2, so their agreement shows little. RPBE has no dispersion, so it binds large fragments too weakly, to the slab and to each other. A star marks what is adsorbed. Energies are electronic, with no zero-point energy unless they say so. PET-MAD ran with D3 dispersion. The slab is Al56Ni56, with its lowest 56 atoms held, in a cell of 1.64 nm² by 27.5 Å, with a dipole correction. Its k-mesh is 2×2 shifted for structures and 3×3 for energies, which are extrapolated from a Gaussian smearing of 0.2 eV. Each energy had a search for lower electronic states. rev-vdW-DF2's also tested for a magnet, and the other methods have spin only where it found one. In a bond or a structure the slab's atoms are marked (s) and the layer's (l), and z is from the slab's highest atom under the layer alone. Atoms count as bonded within 1.22 times the sum of their covalent radii plus 0.1 Å, and hollows of different stacking aren't told apart. Wavenumbers are with the slab held still, so by the reduced mass the stretch of a bond to one of its atoms is too low, by up to about half where that atom is much the lighter. The layer is held still too, so the stretch of a heavy atom's bond to one of its light atoms can be several times too low. The layer serves as the surface. Its atoms stay near their places in the lowest arrangement found in which all touch the slab, and none of the slab's moves by over about 1.8 Å. Each energy is taken against that layer alone. Whatever the equation names is added to the whole layer. Whether such a layer would form, or last at a process's temperature, isn't tested here. Each reactant and product is at its lowest found, in a cell of its own with the whole layer. But Ni(tmeda)Cl2* was sought by landing the free molecule, so a lower form may lie behind a barrier. A path may pass through such a form, and the values still count from the given one.", "the_layer_alone_in_rev-vdW-DF2": {"copies_by_their_bonds": {"Al to 1 Al and 2 Ni": 10, "Al to 2 Al and 1 Ni": 6, "Al to 2 Al and 2 Ni": 4}, "contacts_of_bonding_length_between_copies": {"Al–Al": 47}}, "search": "The learned potential PET-MAD began 18 scans and 40 guesses with the bonds half made, and refined the lowest. DFT tried 3 of its lowest paths, and a lower one may exist. Moves between sites are taken to be faster than the step.", "known_errors": ["Against 15 barriers of small molecules on Ru, Rh, Ir and NiAl, derived from measurements (three are those of functionals that match molecular beams, one of them RPBE), the mean absolute error was 0.41 eV (46% of the mean size) in rev-vdW-DF2, 0.50 (55%) in r²SCAN+rVV10, 0.35 (39%) in optB88-vdW and 0.16 (18%) in RPBE. On average rev-vdW-DF2 put the 7 from the gas 0.56 eV (77%) too low, the 5 splittings on the surface 0.29 eV (31%) too low and the 3 recombinations 0.28 eV (22%) too high. In rev-vdW-DF2, 29 differences between them of over 0.2 eV (0.87 on average) were 58% off, and 86% had the right sign. So rev-vdW-DF2 missed our pass mark (0.2 eV and 25%, with differences under 50% off and 85% right in sign). RPBE met it. Trends between faces are barely tested. No measured case had a halogen, a precursor or a large ligand, or was on Mo or a silicide.", "In all 26 whole reactions that were checked against tabulated enthalpies (of metal halides, carbonyls and RuO₄), all four methods put the way from the gaseous precursor to the film too far uphill, by a mean 1.6 to 1.9 eV a molecule (47% to 57% of the mean size). Their spread doesn't show this error, and how it's shared among the steps is unknown.", "That check is of clean faces. Among spectators only two values were checked, water's binding among O on Ru and CO's barrier to burning among O on Rh (with 0.44 of a layer, against the measured 0.5), and the mean absolute error was 0.18 eV (20% of the mean size) in rev-vdW-DF2, 0.33 (37%) in r²SCAN+rVV10, 0.18 (21%) in optB88-vdW and 0.27 (30%) in RPBE. These are too few for a pass.", "A lower arrangement may exist. A fragment that is no step's reactant has seldom had such a start.", "Of 161 random states and tops on covered faces, a search twice as long from another seed found one lower by over 0.1 eV for 29 (18%), by 1.12 eV at most, and only a higher one for 25. It found one for 1 of the 2 that had none.", "In 14 random cases with no spin in the narrower cells, VASP's r²SCAN+rVV10 gave the saddles' heights over their two ends within 0.008 eV of this program's on average (1.0% of their mean size), and 0.04 eV at worst."], "outcome": "On the lowest proposed path DFT couldn't converge this step's saddle, so the barrier is only an estimate, which may be too high or too low. The top is no stationary point: DFT relaxed it with its reacting coordinates held where PET-MAD's path was highest, and with springs on any other bond within the adsorbate that was about to part. ", "top_above_the_reactants_eV": {"clean": {"rev-vdW-DF2": 2.16, "r²SCAN+rVV10": 2.26, "optB88-vdW": 2.28, "RPBE": 2.63}}, "top_above_the_free_molecule_eV": {"clean": {"rev-vdW-DF2": 0.55, "r²SCAN+rVV10": 0.82, "optB88-vdW": 0.51, "RPBE": 2.55}}, "in_rev-vdW-DF2": {"apart": {"Ni(tmeda)Cl2*": "Cl to 1 Al (×2)"}, "at_the_top": {"bonds_to_the_slab_Å": {"Ni1–Al(l)": [2.38, 2.45], "Cl26–Al(l)": [2.27], "Cl27–Al(l)": [2.42, 2.51]}, "own_bonds_Å": {"Ni1–N6": 2.02, "C2–N6": 1.47, "N6–C7": 1.47, "Ni1–C11": 2.05, "N6–C11": 1.45, "Ni1–H13": 1.56, "C11–C14": 1.53, "C14–N17": 1.46, "N17–C18": 1.46, "N17–C22": 1.46, "Ni1–Cl26": 2.52, "Ni1–Cl27": 2.53}, "bader_charge_e": -1.9, "bader_charges_e": {"Ni1": -0.3, "C2": 0.3, "N6": -0.99, "C7": 0.31, "C11": 0.24, "C14": 0.36, "N17": -0.95, "C18": 0.34, "C22": 0.34, "Cl26": -0.81, "Cl27": -0.83}, "work_function_eV": {"the_layer_alone": 4.48, "with_it": 3.57}, "wavenumbers_cm-1": "847i 23i 34 41 47 63 71 88 103 112 115 119 132 160 186 193 219 228 237 254 257 281 309 329 339 388 427 433 437 506 604 737 764 862 927 959 1009 1027 1034 1071 1081 1083 1116 1137 1142 1166 1175 1255 1261 1301 1334 1351 1382 1391 1408 1412 1426 1428 1431 1434 1440 1443 1447 1452 1463 1712 2814 2822 2868 2889 2899 2920 2968 2978 2982 2982 3002 3013 3035 3044 3051", "structure_Å": "Ni1 0.00 0.00 3.84; C2 2.40 0.85 5.45; H3 2.66 -0.19 5.22; H4 2.72 1.10 6.48; H5 2.92 1.52 4.74; N6 0.95 1.05 5.29; C7 0.58 2.45 5.52; H8 1.18 3.09 4.86; H9 -0.48 2.61 5.29; H10 0.78 2.73 6.57; C11 0.06 0.08 5.89; H12 -0.82 0.60 6.31; H13 -0.82 -0.84 4.88; C14 0.64 -0.89 6.92; H15 -0.22 -1.31 7.49; H16 1.20 -0.28 7.65; N17 1.50 -1.95 6.41; C18 0.78 -3.22 6.30; H19 1.40 -3.94 5.75; H20 0.53 -3.64 7.29; H21 -0.15 -3.08 5.73; C22 2.72 -2.13 7.18; H23 3.36 -2.87 6.68; H24 2.54 -2.48 8.22; H25 3.29 -1.18 7.23; Cl26 -2.14 1.31 3.62; Cl27 0.48 -2.39 3.16; Al(l) -0.99 -0.94 1.90; Al(l) 1.21 0.92 1.93; Al(l) -3.00 2.62 1.98; Al(l) 1.44 -4.28 1.83"}}, "notes": ["Each method takes the free molecule at its own lowest spin, with 0 unpaired electrons in rev-vdW-DF2, but 2 in r²SCAN+rVV10 and 2 in RPBE. On the surface they all began from rev-vdW-DF2's spin, so one that favours another may bind it too weakly, by up to several tenths of an eV.", "Ni(tmeda)Cl2* is taken as it lands from the gas, with no full bond from its Ni to the slab. A form with one may be much lower, and may be the one in which it lands on another face.", "The two faces' tops are bound in unlike ways, so their difference includes a change of path."], "doubts": ["Some of these results are doubtful; see the notes after them."], "notes_on_the_results": {"doubts": ["In rev-vdW-DF2 2 of 4 starts of Ni(tmeda)Cl2* didn't stay as they were. The lowest of those became Ni(tmeda)Cl* + Cl*, 2.03 eV below the given state, which may be short-lived.", "On PET-MAD 18 of 112 starts of Ni(tmeda)Cl2* broke up, so it may split as it lands. Its state is only the lowest that stayed whole.", "The top moves an atom of the slab or the layer by 0.79 Å, so it doesn't simply lie on the face as that was cut.", "Another path has a saddle in rev-vdW-DF2, at +1.33 eV from this top."]}, "run_times": ["a search for a fragment's layers with the learned potential PET-MAD (146 atoms): 3,855 s on 16 vCPUs (AMD EPYC).", "anneals by molecular dynamics, and relaxations with a learned potential, and not DFT (132 atoms): 59 s on one shared H100.", "relaxations with a learned potential, and not DFT (132 atoms): 1 s on one shared H100.", "rev-vdW-DF2 relaxation of a slab in our DFT code, 5 runs (132 atoms): 71 to 330 s each on 16 vCPUs (AMD EPYC, Intel Xeon).", "rev-vdW-DF2 single point on a slab in our DFT code, with a search for lower electronic states, 4 runs (132 to 159 atoms): 49 to 1,843 s each on 16 vCPUs (AMD EPYC, Intel Xeon).", "a search for a fragment's poses with the learned potential PET-MAD (159 atoms): 1,999 s on 16 vCPUs (AMD EPYC).", "a search for a step's saddles with the learned potential PET-MAD (159 atoms): 3,698 s on 16 vCPUs (Intel Xeon).", "rev-vdW-DF2 search for a saddle and its ends in our DFT code, with the learned potential PET-MAD choosing the steps (159 atoms): 7,297 s on 16 vCPUs (Intel Xeon).", "r²SCAN+rVV10 single point on a slab in our DFT code, with a search for lower electronic states, 2 runs (132 to 159 atoms): 453 to 943 s each on 16 vCPUs (AMD EPYC, Intel Xeon).", "optB88-vdW single point on a slab in our DFT code, with a search for lower electronic states, 2 runs (132 to 159 atoms): 141 to 190 s each on 16 vCPUs (Intel Xeon).", "RPBE single point on a slab in our DFT code, with a search for lower electronic states, 2 runs (132 to 159 atoms): 125 to 197 s each on 16 vCPUs (Intel Xeon).", "rev-vdW-DF2 force constants of an adsorbate by finite differences in our DFT code, 5 runs (159 atoms): 1,231 to 2,454 s each on 16 vCPUs (AMD EPYC, Intel Xeon)."]}